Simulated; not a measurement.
{"formula": "Pd2ZnAl6", "space_group": "C2/m", "property": "Bader charges", "method": {"name": "r²SCAN, with Bader's analysis of the density", "program": "our DFT code", "known_error": "In our tests on over 100 crystals, our DFT code's and VASP's mean charges of an element differed by 0.01 e in the median, and by about 0.3 e at most, in perchlorates, where our DFT code's match a calculation with all the electrons."}, "notes": ["Sites are numbered by element in the order of the structure's list, and are given only where an element's atoms differ by 0.05 e or more.", "A Bader charge is not an oxidation state: in a salt it's usually smaller, and in an alloy it also counts how the atoms share the space.", "Our own script averages the atoms' charges, and gives any maximum of the density on a bond between two like atoms of a non-metal or metalloid to those atoms.", "Electrons between the atoms, as in an electride, count as an atom's unless the density has a maximum there."], "structure": {"cell": {"a": 4.763, "b": 8.252, "c": 6.887, "beta": 92.88}, "sites": [["Pd", "4i", 0.3298, 0, 0.6715], ["Zn", "2a", 0, 0, 0], ["Al", "4g", 0, 0.3341, 0], ["Al", "8j", 0.1756, 0.1633, 0.3354]], "relaxed_in": "r²SCAN", "starting_structure": "a calculated one from the Alexandria database"}, "values": {"mean_charges_e": {"Pd": -1.93, "Zn": -0.43, "Al": 0.71}, "charges_of_unlike_sites_e": {"Al1": 0.53, "Al2": 0.81}, "mean_basin_volumes_Å3": {"Pd": 23.4, "Zn": 15.8, "Al": 12.1}}, "ground_state": {"method": "r²SCAN", "program": "our DFT code", "energy_above_hull_meV_per_atom": 100, "magnetic_order": "none"}, "notes_on_the_results": {"notes": ["The remaining notes are on the crystal's structure and ground state.", "The crystal's relaxation began in space group P-1 with 9 atoms in the primitive cell, and ended within 0.03 Å of the higher symmetry of space group C2/m."]}, "run_times": {"this_property": ["Our DFT code, r²SCAN single point with Bader charges (9 atoms, 726 k-points): 17 s on 16 vCPUs (AMD EPYC)."]}}